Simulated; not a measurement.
{"series": "Ions by the loss of H from GeH2Etₙ, in the gas", "what_changes": "the number of Et ligands, n", "about": "These values are gathered from the members' own records, and the series may have further members that aren't given here. A pair of members is compared in the methods that have both. The methods disagree on it if two put it in opposite orders, each by more than any stated margin, and it's otherwise too close to tell if one is within that margin. Signs are counted likewise. A percentage is null where the mean size is within the margin. Agreement between methods doesn't show that they're right.", "quantities": [{"quantity": "the threshold at 0 K of dissociative attachment, with the electron on what is lost, in eV", "methods_and_checks": ["A threshold is the least energy that an electron has to bring for the parts at rest, with no barrier or resonance calculated, and a negative one means that the step gives out energy. Single points in PySCF, in a triple-zeta basis with diffuse functions (quadruple zeta for CCSD(T)), on ωB97X-D3(BJ) structures, with a shared spin–orbit shift and, unless the value is vertical, zero-point energy. A member may never have been made. Each ion has the lowest form that any start reached. Other isomers weren't searched for, and may lie lower. Thresholds of attachment aren't checked against measurements."], "members": [{"member": "e⁻ + GeH2 → GeH + H⁻", "ωB97M-V": 2.14, "PBE0-D3(BJ)": 2.23, "r²SCAN-D4": 2.17, "B2GP-PLYP-D3(BJ)": 2.33, "CCSD(T)": 2.2}, {"member": "e⁻ + GeH2Et → GeHEt + H⁻", "ωB97M-V": 1.55, "PBE0-D3(BJ)": 1.81, "r²SCAN-D4": 1.85, "B2GP-PLYP-D3(BJ)": 1.84, "CCSD(T)": 1.67}, {"member": "e⁻ + GeH2Et2 → GeHEt2 + H⁻", "ωB97M-V": 2.82, "PBE0-D3(BJ)": 2.88, "r²SCAN-D4": 2.8, "B2GP-PLYP-D3(BJ)": 3.03, "CCSD(T)": 2.92}], "agreement": {"margin": 0.05, "all methods": {"on_each_member's_sign": {"agree": 3, "disagree": 0}, "on_each_pair's_order": {"agree": 3, "disagree": 0}}, "PBE0-D3(BJ) against ωB97M-V": {"on_each_member's_sign": {"agree": 3, "disagree": 0}, "on_each_pair's_order": {"agree": 3, "disagree": 0}, "mean_difference": 0.137, "mean_absolute_difference_as_percent_of_the_mean_size": 6.3, "mean_absolute_difference_in_changes_between_members_as_percent_of_their_mean_size": 15.7}, "r²SCAN-D4 against ωB97M-V": {"on_each_member's_sign": {"agree": 3, "disagree": 0}, "on_each_pair's_order": {"agree": 3, "disagree": 0}, "mean_difference": 0.103, "mean_absolute_difference_as_percent_of_the_mean_size": 5.4, "mean_absolute_difference_in_changes_between_members_as_percent_of_their_mean_size": 25.2}, "B2GP-PLYP-D3(BJ) against ωB97M-V": {"on_each_member's_sign": {"agree": 3, "disagree": 0}, "on_each_pair's_order": {"agree": 3, "disagree": 0}, "mean_difference": 0.23, "mean_absolute_difference_as_percent_of_the_mean_size": 10.6, "mean_absolute_difference_in_changes_between_members_as_percent_of_their_mean_size": 7.9}, "CCSD(T) against ωB97M-V": {"on_each_member's_sign": {"agree": 3, "disagree": 0}, "on_each_pair's_order": {"agree": 3, "disagree": 0}, "mean_difference": 0.0933, "mean_absolute_difference_as_percent_of_the_mean_size": 4.3, "mean_absolute_difference_in_changes_between_members_as_percent_of_their_mean_size": 4.7}}}, {"quantity": "the threshold at 0 K of dissociative ionisation, in eV", "methods_and_checks": ["A threshold is the least energy that an electron has to bring for the parts at rest, with no barrier or resonance calculated, and a negative one means that the step gives out energy. Single points in PySCF, in a triple-zeta basis with diffuse functions (quadruple zeta for CCSD(T)), on ωB97X-D3(BJ) structures, with a shared spin–orbit shift and, unless the value is vertical, zero-point energy. A member may never have been made. Each ion has the lowest form that any start reached. Other isomers weren't searched for, and may lie lower. The check that follows covers only the members that are marked as within it. On 16 measured thresholds of dissociative ionisation (of halomethanes, three hydrides and three carbonyls), ωB97M-V is off by a mean of 0.25 eV (2.1%), which passes the limit of 3% that was set beforehand, as do its trends."], "members": [{"member": "e⁻ + GeH2 → GeH⁺ + H + 2 e⁻", "ωB97M-V": 10.58, "PBE0-D3(BJ)": 10.65, "r²SCAN-D4": 10.84, "B2GP-PLYP-D3(BJ)": 10.57, "CCSD(T)": 10.69}, {"member": "e⁻ + GeH2Et → GeHEt⁺ + H + 2 e⁻", "ωB97M-V": 10.47, "PBE0-D3(BJ)": 10.45, "r²SCAN-D4": 10.57, "B2GP-PLYP-D3(BJ)": 10.46, "CCSD(T)": 10.66}, {"member": "e⁻ + GeH2Et2 → GeHEt2⁺ + H + 2 e⁻", "ωB97M-V": 10.09, "PBE0-D3(BJ)": 10.0, "r²SCAN-D4": 10.12, "B2GP-PLYP-D3(BJ)": 10.05, "CCSD(T)": 10.24}], "agreement": {"margin": 0.05, "all methods": {"on_each_member's_sign": {"agree": 3, "disagree": 0}, "on_each_pair's_order": {"agree": 2, "disagree": 0, "too_close_to_tell": 1}}, "PBE0-D3(BJ) against ωB97M-V": {"on_each_member's_sign": {"agree": 3, "disagree": 0}, "on_each_pair's_order": {"agree": 3, "disagree": 0}, "mean_difference": -0.0133, "mean_absolute_difference_as_percent_of_the_mean_size": 0.6, "mean_absolute_difference_in_changes_between_members_as_percent_of_their_mean_size": 32.7}, "r²SCAN-D4 against ωB97M-V": {"on_each_member's_sign": {"agree": 3, "disagree": 0}, "on_each_pair's_order": {"agree": 3, "disagree": 0}, "mean_difference": 0.13, "mean_absolute_difference_as_percent_of_the_mean_size": 1.3, "mean_absolute_difference_in_changes_between_members_as_percent_of_their_mean_size": 46.9}, "B2GP-PLYP-D3(BJ) against ωB97M-V": {"on_each_member's_sign": {"agree": 3, "disagree": 0}, "on_each_pair's_order": {"agree": 3, "disagree": 0}, "mean_difference": -0.02, "mean_absolute_difference_as_percent_of_the_mean_size": 0.2, "mean_absolute_difference_in_changes_between_members_as_percent_of_their_mean_size": 6.1}, "CCSD(T) against ωB97M-V": {"on_each_member's_sign": {"agree": 3, "disagree": 0}, "on_each_pair's_order": {"agree": 2, "disagree": 0, "too_close_to_tell": 1}, "mean_difference": 0.15, "mean_absolute_difference_as_percent_of_the_mean_size": 1.4, "mean_absolute_difference_in_changes_between_members_as_percent_of_their_mean_size": 16.3}}}, {"quantity": "the threshold at 0 K of dissociative attachment, with the electron on what remains, in eV", "methods_and_checks": ["A threshold is the least energy that an electron has to bring for the parts at rest, with no barrier or resonance calculated, and a negative one means that the step gives out energy. Single points in PySCF, in a triple-zeta basis with diffuse functions (quadruple zeta for CCSD(T)), on ωB97X-D3(BJ) structures, with a shared spin–orbit shift and, unless the value is vertical, zero-point energy. A member may never have been made. Each ion has the lowest form that any start reached. Other isomers weren't searched for, and may lie lower. Thresholds of attachment aren't checked against measurements."], "members": [{"member": "e⁻ + GeH2 → GeH⁻ + H", "ωB97M-V": 1.84, "PBE0-D3(BJ)": 1.59, "r²SCAN-D4": 1.5, "B2GP-PLYP-D3(BJ)": 1.76, "CCSD(T)": 1.77}, {"member": "e⁻ + GeH2Et → GeHEt⁻ + H", "ωB97M-V": 1.56, "PBE0-D3(BJ)": 1.51, "r²SCAN-D4": 1.52, "B2GP-PLYP-D3(BJ)": 1.56, "CCSD(T)": 1.56}, {"member": "e⁻ + GeH2Et2 → GeHEt2⁻ + H", "ωB97M-V": 2.23, "PBE0-D3(BJ)": 2.23, "r²SCAN-D4": 2.21, "B2GP-PLYP-D3(BJ)": 2.27, "CCSD(T)": 2.27}], "agreement": {"margin": 0.05, "all methods": {"on_each_member's_sign": {"agree": 3, "disagree": 0}, "on_each_pair's_order": {"agree": 2, "disagree": 0, "too_close_to_tell": 1}}, "PBE0-D3(BJ) against ωB97M-V": {"on_each_member's_sign": {"agree": 3, "disagree": 0}, "on_each_pair's_order": {"agree": 3, "disagree": 0}, "mean_difference": -0.1, "mean_absolute_difference_as_percent_of_the_mean_size": 5.3, "mean_absolute_difference_in_changes_between_members_as_percent_of_their_mean_size": 37.3}, "r²SCAN-D4 against ωB97M-V": {"on_each_member's_sign": {"agree": 3, "disagree": 0}, "on_each_pair's_order": {"agree": 2, "disagree": 0, "too_close_to_tell": 1}, "mean_difference": -0.133, "mean_absolute_difference_as_percent_of_the_mean_size": 7.1, "mean_absolute_difference_in_changes_between_members_as_percent_of_their_mean_size": 47.8}, "B2GP-PLYP-D3(BJ) against ωB97M-V": {"on_each_member's_sign": {"agree": 3, "disagree": 0}, "on_each_pair's_order": {"agree": 3, "disagree": 0}, "mean_difference": -0.0133, "mean_absolute_difference_as_percent_of_the_mean_size": 2.1, "mean_absolute_difference_in_changes_between_members_as_percent_of_their_mean_size": 17.9}, "CCSD(T) against ωB97M-V": {"on_each_member's_sign": {"agree": 3, "disagree": 0}, "on_each_pair's_order": {"agree": 3, "disagree": 0}, "mean_difference": -0.01, "mean_absolute_difference_as_percent_of_the_mean_size": 2.0, "mean_absolute_difference_in_changes_between_members_as_percent_of_their_mean_size": 16.4}}}]}